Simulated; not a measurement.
{"formula": "PtCu8Au2", "space_group": "Immm", "property": "relaxed structure and formation energy", "method": {"name": "r²SCAN", "program": "dft", "known_error": "On alloys and other crystals with few anions or none in our tests, it missed measured formation enthalpies by 0.05 eV per atom and volumes by 1.5% on average. Its competing phases and elements may have used any of our builds. Put on one zero, their energies agreed within 0.13 meV per atom in nine of ten, but about one magnetic run in fifty ended in another state."}, "notes": ["A learned potential took the relaxation's first steps, and DFT finished it. No distortion of lower symmetry was looked for, except any that an order of spins or orbitals brings, so the crystal may be unstable against one.", "The values with spin–orbit coupling rest on a further run, with no atom moved. All the others leave it out.", "The hull is built from a list of measured and predicted phases of these elements, in the same method. Most of those were relaxed by a learned potential and then loosely by DFT, which in a few left the potential's cell as it was.", "In our tests the cohesive energies of 22 transition metals missed by 0.4 eV per atom on average, and a compound carries its elements' errors in proportion.", "The states at the Fermi level are averaged over about 0.1 eV.", "A label such as Cu1 counts that element's sites, in the structure's order.", "The formation energy is relative to fcc Pt, fcc Cu and fcc Au.", "Our list of phases has no other structure of this formula, so none was compared."], "values": {"formation_energy_eV_per_atom": -0.012, "energy_above_hull_meV_per_atom": 82, "cohesive_energy_eV_per_atom": 3.98, "band_gap_eV": 0.0, "states_at_fermi_level_per_eV_per_atom": 0.3, "unenhanced_sommerfeld_coefficient_mJ_per_K2_per_mol_of_atoms": 0.7, "density_g_per_cm3": 12.21, "volume_Å3_per_atom": 13.56, "magnetic_order": "none", "formation_energy_with_spin_orbit_eV_per_atom": -0.011, "band_gap_with_spin_orbit_eV": 0.0, "states_at_fermi_level_with_spin_orbit_per_eV_per_atom": 0.31, "dimensions_of_bonding": 3, "is_polar": false, "nearest_neighbours_Å": {"Cu–Cu": 2.51, "Cu–Au": 2.56, "Pt–Cu": 2.56}, "neighbours": {"Pt": "12 Cu (4 at 2.56, 4 at 2.59 and 4 at 2.60 Å) [cuboctahedron]", "Cu1": "6 Cu (4 at 2.55 and 2 at 2.58 Å), 2 Au at 2.56 Å and 2 Pt at 2.56 Å", "Cu2": "8 Cu (4 at 2.58 and 4 at 2.63 Å), 2 Pt at 2.59 Å and 2 Au at 2.65 Å [cuboctahedron]", "Cu3": "7 Cu at 2.51 to 2.63 Å, 1 Pt at 2.60 Å and 3 Au (2 at 2.71 and 1 at 2.75 Å)", "Au": "10 Cu at 2.56 to 2.75 Å and 1 Au at 3.01 Å"}, "shortest_distances_of_other_pairs_Å": {"Pt–Pt": 3.65, "Pt–Au": 3.77}, "lowest_mixture_of_other_formulas": [{"formula": "PtCu6Au", "space_group": "P4/mmm", "share_of_atoms": 0.545, "formation_energy_eV_per_atom": -0.112, "structure_is_from": "Alexandria"}, {"formula": "PtCu12Au3", "space_group": "P4/mmm", "share_of_atoms": 0.364, "formation_energy_eV_per_atom": -0.078, "structure_is_from": "Alexandria"}, {"formula": "CuAu", "space_group": "P4/mmm", "share_of_atoms": 0.091, "formation_energy_eV_per_atom": -0.055, "structure_is_from": "the Materials Project"}], "energy_above_that_mixture_meV_per_atom": 82}, "structure": {"cell": {"a": 3.65, "b": 7.75, "c": 10.548}, "sites": [["Pt", "2a", 0, 0, 0], ["Cu", "4h", 0, 0.2678, 0.5], ["Cu", "4j", 0.5, 0, 0.1749], ["Cu", "8l", 0, 0.2447, 0.1686], ["Au", "4i", 0, 0, 0.3575]], "relaxed_in": "r²SCAN", "before_relaxation": {"source": "a calculated one from the Alexandria database", "space_group": "Immm", "cell": {"a": 3.698, "b": 7.869, "c": 10.651}, "sites": [["Pt", "2a", 0, 0, 0], ["Cu", "4h", 0, 0.2689, 0.5], ["Cu", "4j", 0.5, 0, 0.1747], ["Cu", "8l", 0, 0.2451, 0.1681], ["Au", "4i", 0, 0, 0.3578]]}}, "notes_on_the_results": {"notes": ["No lower state came from starting with parallel spins."]}, "run_times": {"relaxation_and_ground_state": ["The learned potential PET-MAD, first guess at the structure, which DFT may not use (11 atoms): 9 s on 4 vCPUs (AMD EPYC).", "r²SCAN single point, 5 runs (11 atoms): from 21 s (72 k-points, spin-polarised) to 39 s (675 k-points) on 4 vCPUs (Intel Xeon), summing to 2.4 min.", "r²SCAN relaxation (11 atoms, 288 k-points, 5 steps): 18 s on 16 vCPUs (Intel Xeon).", "r²SCAN single point with band energies (11 atoms, 288 k-points, bands at 262 k-points): 30 s on 16 vCPUs (Intel Xeon).", "r²SCAN single point with density of states (11 atoms, 135 k-points, 1,080-point k-mesh for the density of states): 16 s on 16 vCPUs (Intel Xeon).", "r²SCAN+SOC single point with density of states (11 atoms, 135 k-points, 1,080-point k-mesh for the density of states): 57 s on 16 vCPUs (Intel Xeon).", "Together these used 42 vCPU-minutes."]}}